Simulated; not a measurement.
{"formula": "BeO", "space_group": "P6_3/m", "property": "electric field gradients and quadrupole couplings", "method": {"name": "r²SCAN", "program": "dft", "known_error": "In our tests on 74 crystals, 83 quadrupole couplings of various elements lay typically 10% from the measured ones, and within 25% four times in five, though small ones can be far off."}, "notes": ["The gradients are for atoms at rest. Vzz is the tensor's principal value of largest size. A coupling is the size of eQVzz/h, for the isotope's tabulated quadrupole moment Q (Stone, IAEA, INDC(NDS)-0833, 2021).", "The remaining notes are on the crystal's structure and ground state.", "The gap in r²SCAN is typically 20 to 30% too narrow, by our tests."], "caution": "The crystal's structure or ground state is in some doubt; see the notes after the results.", "values": {"sites": {"Be": {"Vzz_1e21_V_per_m2": 0.37, "asymmetry": 0.5, "isotope": "9Be", "quadrupole_coupling_size_MHz": 0.473, "highest_NQR_line_MHz": 0.246}, "O": {"Vzz_1e21_V_per_m2": -1.65, "asymmetry": 0.48, "Vzz_axis": "at right angles to c", "isotope": "17O", "quadrupole_coupling_size_MHz": 1.02, "highest_NQR_line_MHz": 0.295}}}, "measured": ["Measured on BeO (P63mc): quadrupole coupling 0.0394 MHz (for Be, for ⁹Be, by nuclear magnetic resonance, on a single crystal)."], "structure": {"cell": {"a": 6.389, "c": 2.746}, "sites": [["Be", "6h", 0.0667, 0.4051, 0.25], ["O", "6h", 0.0907, 0.6866, 0.25]], "relaxed_in": "r²SCAN", "starting_structure": "a calculated one from the Alexandria database"}, "ground_state": {"method": "r²SCAN", "program": "dft", "energy_above_hull_meV_per_atom": 72, "magnetic_order": "none"}, "notes_on_the_results": {"notes": ["By Löwdin's projections, O's p orbital along the axis of Vzz holds 1.71 electrons, and the two across it 1.66 each on average. These counts move charge from anions to cations, so they compare only between sites with like neighbours, and to about 0.03 electron. In our tests an imbalance of under 0.2 electron followed the gradient poorly.", "The remaining notes are on the crystal's structure and ground state.", "The crystal lies 72 meV per atom above another structure of this formula, a measured one (COD 9008861) in space group P6_3mc."]}, "run_times": {"this_property": ["r²SCAN single point with electric field gradients (12 atoms, 504 k-points): 6 s on 4 vCPUs (AMD EPYC).", "r²SCAN single point (12 atoms, 504 k-points): 9 s on 4 vCPUs (AMD EPYC).", "Together these used 60 vCPU-seconds."]}}